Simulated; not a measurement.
{"series": "GaN with 9 X on cation sites and 3 anion vacancies, in a cell of 48 formula units, stress-free", "what_changes": "the element X", "about": "These values are gathered from the members' own records, and the series may have further members that aren't given here. A pair of members is compared in the methods that have both. The methods disagree on it if two put it in opposite orders, each by more than any stated margin, and it's otherwise too close to tell if one is within that margin. Signs are counted likewise. A percentage is null where the mean size is within the margin. Agreement between methods doesn't show that they're right.", "quantities": [{"quantity": "the rock salt phase's energy over the wurtzite phase's, in meV per formula unit", "methods_and_checks": ["DFT, from structures that the learned potential PET-MAD proposed. Each semilocal functional has its own relaxations, and any other method is a single point on those of r²SCAN+rVV10. Rock salt's cations are always quasi-random. The nearest checks against measurements follow, for r²SCAN+rVV10. The dopant's share past which rock salt is lower than wurtzite, against where it first appears in films: 33% off on 4 values (mark 25%). This missed our marks. It's 49% against 35 to 40% in AlScN, 37% against 58% in ZnMgO, and 19% against 30% in AlCrN."], "members": [{"member": "Mg", "r²SCAN+rVV10": 440.1, "r²SCAN": 488.6, "PBEsol": 422.4, "LDA": 424.8, "HSE06": 500.9}, {"member": "Ca", "note": "Its own record lists a doubt. In r²SCAN, the rock salt phase distorted past our own limit of 0.40 Å rms.", "r²SCAN+rVV10": 421.5, "PBEsol": 397.0, "LDA": 399.6, "HSE06": 472.9}, {"member": "Zn", "note": "Its own record lists a doubt. In r²SCAN, the rock salt phase distorted past our own limit of 0.40 Å rms. In PBEsol, the rock salt phase distorted past our own limit of 0.40 Å rms.", "r²SCAN+rVV10": 638.3, "LDA": 635.4, "HSE06": 702.3}, {"member": "Be", "note": "No value, as the rock salt phase distorted past our own limit of 0.40 Å rms."}], "agreement": {"margin": 2.0, "all methods": {"on_each_member's_sign": {"agree": 3, "disagree": 0}, "on_each_pair's_order": {"agree": 3, "disagree": 0}}, "LDA against r²SCAN+rVV10": {"on_each_member's_sign": {"agree": 3, "disagree": 0}, "on_each_pair's_order": {"agree": 3, "disagree": 0}, "mean_difference": -13.4, "mean_absolute_difference_as_percent_of_the_mean_size": 2.7, "mean_absolute_difference_in_changes_between_members_as_percent_of_their_mean_size": 8.8}, "HSE06 against r²SCAN+rVV10": {"on_each_member's_sign": {"agree": 3, "disagree": 0}, "on_each_pair's_order": {"agree": 3, "disagree": 0}, "mean_difference": 58.7, "mean_absolute_difference_as_percent_of_the_mean_size": 11.7, "mean_absolute_difference_in_changes_between_members_as_percent_of_their_mean_size": 5.8}, "PBEsol against r²SCAN+rVV10": {"on_each_member's_sign": {"agree": 2, "disagree": 0}, "on_each_pair's_order": {"agree": 1, "disagree": 0}, "mean_difference": -21.1, "mean_absolute_difference_as_percent_of_the_mean_size": 4.9, "mean_absolute_difference_in_changes_between_members_as_percent_of_their_mean_size": 36.6}}}, {"quantity": "the wurtzite phase's gap, in eV", "methods_and_checks": ["DFT, from structures that the learned potential PET-MAD proposed. Each semilocal functional has its own relaxations, and any other method is a single point on those of r²SCAN+rVV10. The gap counts a defect's level. The nearest checks against measurements follow. The HSE06 gap, against AlScN, AlBN, AlYN and ZnMgO films: 12% off on 13 values (mark 10%); the changes are 39% off; 7 of 8 go the right way. This missed our marks."], "members": [{"member": "Mg", "r²SCAN+rVV10": 0.85, "r²SCAN": 0.94, "PBEsol": 0.61, "LDA": 0.65, "HSE06": 1.54}, {"member": "Ca", "r²SCAN+rVV10": 0.65, "r²SCAN": 0.7, "PBEsol": 0.42, "LDA": 0.43, "HSE06": 1.36}, {"member": "Zn", "r²SCAN+rVV10": 0.73, "r²SCAN": 0.82, "PBEsol": 0.54, "LDA": 0.58, "HSE06": 1.55}, {"member": "Be", "r²SCAN+rVV10": 1.47, "r²SCAN": 1.57, "PBEsol": 1.23, "LDA": 1.24, "HSE06": 2.33}], "agreement": {"margin": 0.03, "all methods": {"on_each_member's_sign": {"agree": 4, "disagree": 0}, "on_each_pair's_order": {"agree": 5, "disagree": 0, "too_close_to_tell": 1}}, "r²SCAN against r²SCAN+rVV10": {"on_each_member's_sign": {"agree": 4, "disagree": 0}, "on_each_pair's_order": {"agree": 6, "disagree": 0}, "mean_difference": 0.0825, "mean_absolute_difference_as_percent_of_the_mean_size": 8.9, "mean_absolute_difference_in_changes_between_members_as_percent_of_their_mean_size": 5.8}, "PBEsol against r²SCAN+rVV10": {"on_each_member's_sign": {"agree": 4, "disagree": 0}, "on_each_pair's_order": {"agree": 6, "disagree": 0}, "mean_difference": -0.225, "mean_absolute_difference_as_percent_of_the_mean_size": 24.3, "mean_absolute_difference_in_changes_between_members_as_percent_of_their_mean_size": 6.2}, "LDA against r²SCAN+rVV10": {"on_each_member's_sign": {"agree": 4, "disagree": 0}, "on_each_pair's_order": {"agree": 6, "disagree": 0}, "mean_difference": -0.2, "mean_absolute_difference_as_percent_of_the_mean_size": 21.6, "mean_absolute_difference_in_changes_between_members_as_percent_of_their_mean_size": 10.1}, "HSE06 against r²SCAN+rVV10": {"on_each_member's_sign": {"agree": 4, "disagree": 0}, "on_each_pair's_order": {"agree": 5, "disagree": 0, "too_close_to_tell": 1}, "mean_difference": 0.77, "mean_absolute_difference_as_percent_of_the_mean_size": 83.2, "mean_absolute_difference_in_changes_between_members_as_percent_of_their_mean_size": 24.0}}}, {"quantity": "the barrier to uniform reversal by the layered hexagonal structure, in meV per formula unit", "methods_and_checks": ["DFT, from structures that the learned potential PET-MAD proposed. Each semilocal functional has its own relaxations, and any other method is a single point on those of r²SCAN+rVV10. A barrier is its top over the starting state, so it leaves out the larger climb from any lower structure on the way. Barriers have no measured values. The nearest checks against measurements follow, for r²SCAN+rVV10. The steepest slope of a uniform reversal's energy against its polarisation, in stress-free cells, against alloy films' coercive fields: 4.0 times as large on 9 values (mark 50%). This missed our marks. In clamped AlScN it's 6 times. Films switch by nuclei and moving walls. That slope's relative changes, against those of coercive fields: the changes are 39% off; 12 of 14 go the right way. This met our marks."], "members": [{"member": "Mg", "note": "Its own record lists a doubt. The search for electronic states lowered the top of the route by the layered hexagonal structure by 0.05 eV a cell in r²SCAN+rVV10, 0.05 eV a cell in r²SCAN and 0.21 eV a cell in HSE06. The lower energy is used, but the atoms weren't relaxed again in that state. In r²SCAN+rVV10 the top of the route by the layered hexagonal structure has almost no gap, for which the run's four k-points are few.", "r²SCAN+rVV10": 317.6, "r²SCAN": 329.2, "PBEsol": 302.1, "LDA": 311.3, "HSE06": 341.0}, {"member": "Ca", "note": "No value, as the reversed state had 1 of its 24 columns turn back."}, {"member": "Zn", "r²SCAN+rVV10": 350.5, "r²SCAN": 360.5, "PBEsol": 338.2, "LDA": 350.6, "HSE06": 359.5}, {"member": "Be", "r²SCAN+rVV10": 406.8, "r²SCAN": 414.5, "PBEsol": 386.6, "LDA": 400.1, "HSE06": 414.0}], "agreement": {"margin": 2.0, "all methods": {"on_each_member's_sign": {"agree": 3, "disagree": 0}, "on_each_pair's_order": {"agree": 3, "disagree": 0}}, "r²SCAN against r²SCAN+rVV10": {"on_each_member's_sign": {"agree": 3, "disagree": 0}, "on_each_pair's_order": {"agree": 3, "disagree": 0}, "mean_difference": 9.77, "mean_absolute_difference_as_percent_of_the_mean_size": 2.7, "mean_absolute_difference_in_changes_between_members_as_percent_of_their_mean_size": 4.4}, "PBEsol against r²SCAN+rVV10": {"on_each_member's_sign": {"agree": 3, "disagree": 0}, "on_each_pair's_order": {"agree": 3, "disagree": 0}, "mean_difference": -16.0, "mean_absolute_difference_as_percent_of_the_mean_size": 4.5, "mean_absolute_difference_in_changes_between_members_as_percent_of_their_mean_size": 8.9}, "LDA against r²SCAN+rVV10": {"on_each_member's_sign": {"agree": 3, "disagree": 0}, "on_each_pair's_order": {"agree": 3, "disagree": 0}, "mean_difference": -4.3, "mean_absolute_difference_as_percent_of_the_mean_size": 1.2, "mean_absolute_difference_in_changes_between_members_as_percent_of_their_mean_size": 7.6}, "HSE06 against r²SCAN+rVV10": {"on_each_member's_sign": {"agree": 3, "disagree": 0}, "on_each_pair's_order": {"agree": 3, "disagree": 0}, "mean_difference": 13.2, "mean_absolute_difference_as_percent_of_the_mean_size": 3.7, "mean_absolute_difference_in_changes_between_members_as_percent_of_their_mean_size": 18.2}}}, {"quantity": "the barrier on the lowest free path found, in meV per formula unit", "methods_and_checks": ["DFT, from structures that the learned potential PET-MAD proposed. Each semilocal functional has its own relaxations, and any other method is a single point on those of r²SCAN+rVV10. A barrier is its top over the starting state, so it leaves out the larger climb from any lower structure on the way. On a free path the rows of atoms needn't reverse in step, so its barrier depends on the cell's size. The main method is r²SCAN+rVV10. The other methods have only the saddle that is highest in the main one. Barriers have no measured values. The nearest checks against measurements follow, for r²SCAN+rVV10. The steepest slope of a uniform reversal's energy against its polarisation, in stress-free cells, against alloy films' coercive fields: 4.0 times as large on 9 values (mark 50%). This missed our marks. In clamped AlScN it's 6 times. Films switch by nuclei and moving walls. That slope's relative changes, against those of coercive fields: the changes are 39% off; 12 of 14 go the right way. This met our marks."], "members": [{"member": "Mg", "r²SCAN+rVV10": 84.2, "r²SCAN": 78.1, "PBEsol": 78.9, "LDA": 85.6, "HSE06": 73.6}, {"member": "Ca", "note": "No value, for a reason that its own record gives."}, {"member": "Zn", "r²SCAN+rVV10": 96.7, "r²SCAN": 91.0, "PBEsol": 90.5, "LDA": 97.4, "HSE06": 86.7}, {"member": "Be", "r²SCAN+rVV10": 100.3, "r²SCAN": 95.7, "PBEsol": 95.8, "LDA": 102.0, "HSE06": 93.8}], "agreement": {"margin": 2.0, "all methods": {"on_each_member's_sign": {"agree": 3, "disagree": 0}, "on_each_pair's_order": {"agree": 3, "disagree": 0}}, "r²SCAN against r²SCAN+rVV10": {"on_each_member's_sign": {"agree": 3, "disagree": 0}, "on_each_pair's_order": {"agree": 3, "disagree": 0}, "mean_difference": -5.47, "mean_absolute_difference_as_percent_of_the_mean_size": 5.8, "mean_absolute_difference_in_changes_between_members_as_percent_of_their_mean_size": 9.3}, "PBEsol against r²SCAN+rVV10": {"on_each_member's_sign": {"agree": 3, "disagree": 0}, "on_each_pair's_order": {"agree": 3, "disagree": 0}, "mean_difference": -5.33, "mean_absolute_difference_as_percent_of_the_mean_size": 5.7, "mean_absolute_difference_in_changes_between_members_as_percent_of_their_mean_size": 10.6}, "LDA against r²SCAN+rVV10": {"on_each_member's_sign": {"agree": 3, "disagree": 0}, "on_each_pair's_order": {"agree": 3, "disagree": 0}, "mean_difference": 1.27, "mean_absolute_difference_as_percent_of_the_mean_size": 1.4, "mean_absolute_difference_in_changes_between_members_as_percent_of_their_mean_size": 6.2}, "HSE06 against r²SCAN+rVV10": {"on_each_member's_sign": {"agree": 3, "disagree": 0}, "on_each_pair's_order": {"agree": 3, "disagree": 0}, "mean_difference": -9.03, "mean_absolute_difference_as_percent_of_the_mean_size": 9.6, "mean_absolute_difference_in_changes_between_members_as_percent_of_their_mean_size": 25.5}}}, {"quantity": "the polarisation that reverses by the layered hexagonal structure, in μC/cm²", "methods_and_checks": ["DFT, from structures that the learned potential PET-MAD proposed. Each semilocal functional has its own relaxations, and any other method is a single point on those of r²SCAN+rVV10. The nearest checks against measurements follow, for r²SCAN+rVV10. The polarisation, against the remanent one of AlScN, AlBN, AlYN, AlGdN, GaScN and ZnMgO films: 7% off on 15 values (mark 10%); the changes are 37% off; 6 of 6 go the right way. This met our marks."], "members": [{"member": "Mg", "note": "No value, for a reason that its own record gives."}, {"member": "Ca", "note": "No value, as the reversed state had 1 of its 24 columns turn back."}, {"member": "Zn", "r²SCAN+rVV10": 119.6, "r²SCAN": 118.9, "PBEsol": 119.4, "LDA": 122.0}, {"member": "Be", "r²SCAN+rVV10": 125.6, "r²SCAN": 124.9, "PBEsol": 125.4, "LDA": 128.0}], "agreement": {"margin": 0.3, "all methods": {"on_each_member's_sign": {"agree": 2, "disagree": 0}, "on_each_pair's_order": {"agree": 1, "disagree": 0}}, "r²SCAN against r²SCAN+rVV10": {"on_each_member's_sign": {"agree": 2, "disagree": 0}, "on_each_pair's_order": {"agree": 1, "disagree": 0}, "mean_difference": -0.7, "mean_absolute_difference_as_percent_of_the_mean_size": 0.6, "mean_absolute_difference_in_changes_between_members_as_percent_of_their_mean_size": 0.0}, "PBEsol against r²SCAN+rVV10": {"on_each_member's_sign": {"agree": 2, "disagree": 0}, "on_each_pair's_order": {"agree": 1, "disagree": 0}, "mean_difference": -0.2, "mean_absolute_difference_as_percent_of_the_mean_size": 0.2, "mean_absolute_difference_in_changes_between_members_as_percent_of_their_mean_size": 0.0}, "LDA against r²SCAN+rVV10": {"on_each_member's_sign": {"agree": 2, "disagree": 0}, "on_each_pair's_order": {"agree": 1, "disagree": 0}, "mean_difference": 2.4, "mean_absolute_difference_as_percent_of_the_mean_size": 2.0, "mean_absolute_difference_in_changes_between_members_as_percent_of_their_mean_size": 0.0}}}]}